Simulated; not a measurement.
{"formula": "BaZnO2", "space_group": "P3_121", "property": "point defect", "of": {"defect": "Ba on Zn's site"}, "method": {"name": "DD-RSH-CAM supercell at one k-point, with the atoms held where r²SCAN left them after a search in PBEsol, and corrected for its size", "program": "VASP 6.6.1, with our DFT code for the band gap and the permittivities, and pydefect 0.10.1 for the correction", "known_error": "This sort of defect wasn't checked systematically, but donors' levels deeper than 0.1 eV were 0.4 eV from measured ones on average, and anion vacancies' 0.2 eV."}, "notes": ["Charges from +4 to −2 were calculated, in a supercell of 72 atoms whose images lie 10.2 Å apart. There, at one mean-value k-point, away from Γ, VASP relaxed 20 defect structures with PBEsol, and then, with r²SCAN, the best at each charge that the defect held. A relaxation stops, often at its first step in the second functional, once it is predicted to gain under 4 meV more in the first or 8 meV in the second, and that gain is counted. One that runs out of steps may have up to 50 meV left. The size correction (after Kumagai and Oba) uses a static permittivity of 13.2 to 14.4 by axis.", "VASP then ran DD-RSH-CAM on four of the defect's structures and on the perfect cell, with the atoms held. Those are the states that were stable in r²SCAN or might become so, and the hybrid hasn't tested any other charge. The valence-band top is the perfect cell's highest level, moved by r²SCAN's step from its k-point to the true top, and the gap of 5.4 eV is DD-RSH-CAM's by our DFT code. DD-RSH-CAM's share of exact exchange falls from 100% at short range to 26% at long range, which is the inverse of the crystal's electronic permittivity, and is half way between at 0.4 Å.", "An electron that might trap itself beside it wasn't sought. This Ba has no valence electron left to give once the defect's charge is 0, so at +2 the further holes are on the host's atoms, some of which may have formed a new bond. Only the nearest neighbours are listed, so longer bonds may be left out.", "In our tests on nine oxides of Zn, Cd or main-group metals, DD-RSH-CAM's gap was always wider than the measured one, by 0.7 eV on average. So this gap may be too wide, and levels may lie nearer one edge or both than is given.", "The remaining notes are on the crystal's structure and ground state.", "The gap in r²SCAN is typically 20 to 30% too narrow, by our tests."], "caution": "Some of these results are doubtful; see the notes after them.", "values": {"host_band_gap_eV": 5.44, "stable_charges": [2, 1, 0], "transition_levels": [{"charges": "+2/+1", "above_valence_band_eV": 1.27, "below_conduction_band_eV": 4.17}, {"charges": "+1/0", "above_valence_band_eV": 1.75, "below_conduction_band_eV": 3.69}]}, "structure": {"cell": {"a": 5.88, "c": 6.729}, "sites": [["Ba", "3a", 0.3458, 0, "1/3"], ["Zn", "3b", 0.4162, 0, "5/6"], ["O", "6c", 0.1269, 0.7035, 0.9592]], "relaxed_in": "r²SCAN", "starting_structure": "a measured one from the Crystallography Open Database"}, "ground_state": {"method": "r²SCAN", "program": "our DFT code", "energy_above_hull_meV_per_atom": 0, "magnetic_order": "none"}, "notes_on_the_results": {"notes": ["As the Fermi level rises through the gap, the defect's charge goes from +2 to +1, then 0. (+2/+1) lies 1.27 eV above the valence-band top and 4.17 eV below the conduction-band bottom. (+1/0) lies 1.75 eV above the valence-band top and 3.69 eV below the conduction-band bottom. No negative state was found to be stable in the gap.", "Counting from the valence-band top, the study from r²SCAN's energies, in HSE06's gap of 3.9 eV, has (+1/0) at 0.93 eV. That puts (+1/0) 3.01 eV below HSE06's conduction-band bottom.", "At a charge of 0, it has 3 O at 2.35 to 2.63 Å, where Zn had 4 O at 1.92 to 2.02 Å, and lies 1.5 Å off the site. At a charge of +1, with one unpaired electron and 62% of the atoms' spin on one O, it has 4 O at 2.30 to 2.54 Å, where Zn had 4 O at 1.92 to 2.02 Å, and lies 0.7 Å off the site, and one O atom has moved 0.8 Å away from the defect's site. At a charge of +2, it has 4 O at 2.37 to 2.63 Å, where Zn had 4 O at 1.92 to 2.02 Å, and lies 1.5 Å off the site, and one O atom has moved 1.3 Å off its site.", "At a charge of +2, DD-RSH-CAM leaves a force of 1.5 eV/Å, net of any in the perfect cell, on an atom, so that state might gain up to some tenths of an eV by relaxing."]}, "run_times": {"this_property": ["Our DFT code, r²SCAN DFPT permittivity and Born charges with their ground state (12 atoms, 100 k-points, 100-point k-mesh for the density and further k-points of its own for the field's response): 10 s on 16 vCPUs (AMD EPYC).", "Our DFT code, RPA@r²SCAN dielectric matrix at one q-point with its ground state (12 atoms, 9 k-points, 841 empty bands, 150 eV screening cutoff): 28 s on 16 vCPUs (AMD EPYC).", "Our DFT code, DD-RSH-CAM single point (12 atoms, 4×4×4 k-mesh): 33 s on 16 vCPUs (AMD EPYC).", "Our DFT code, DD-RSH-CAM's screened stand-in single point with band energies (12 atoms, 4×4×4 k-mesh, bands at 1 k-point): 39 s on 16 vCPUs (AMD EPYC).", "Our DFT code, r²SCAN single point (12 atoms, 4×4×4 k-mesh): 11 s on 4 vCPUs (Intel Xeon Platinum 8488C).", "Our DFT code, HSE06 single point with band energies (12 atoms, 4×4×4 k-mesh, bands at 1 k-point): 26 s on 16 vCPUs (AMD EPYC).", "Our DFT code, r²SCAN single point with band energies (12 atoms, 5×5×5 k-mesh, bands at 4 k-points): 8 s on 4 vCPUs (AMD EPYC 9R45).", "Our DFT code, r²SCAN DFPT Γ-point phonons, permittivity and Born charges with their ground state (12 atoms, 100 k-points, 100-point k-mesh for the density and further k-points of its own for the field's response): 86 s on 4 vCPUs (AMD EPYC 9R45).", "pydefect, finite-size charge corrections, 28 runs: 2 to 6 s each on 4 vCPUs, summing to 71 s.", "Its runs, timed or not, include those on the perfect crystal, and the semilocal search for the defect's structures."]}}